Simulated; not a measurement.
{"formula": "MgRu6As4", "space_group": "P-6m2", "property": "plasma frequency and Fermi velocity", "method": {"name": "r²SCAN", "program": "The DFT code and BoltzTraP2 26.3.1", "known_error": "In our tests on 28 metals, its plasma frequencies missed the measured ones by 13% in the median and were mostly too high, most of all in the magnets Fe and FeSn, at 1.7 and 2.6 times the measured."}, "notes": ["BoltzTraP2 interpolated the bands from 120 irreducible k-points. The sums over the Fermi surface are at 300 K, without spin–orbit coupling. The plasma frequency is Drude's, unscreened. All electrons are taken to have one mean free path λ, which isn't calculated. Correlations that make electrons heavier are left out."], "structure": {"cell": {"a": 7.212, "c": 3.665}, "sites": [["Mg", "1a", 0, 0, 0], ["Ru", "3j", 0.5382, 0.4618, 0], ["Ru", "3k", 0.1972, 0.8028, 0.5], ["As", "1c", "1/3", "2/3", 0], ["As", "3k", 0.8146, 0.1854, 0.5]], "relaxed_in": "r²SCAN", "starting_structure": "a calculated one from the Alexandria database"}, "values": {"plasma_frequency_eV": 3.11, "rms_fermi_velocity_1e5_m_per_s": 3.6, "resistivity_times_mean_free_path_1e-16_ohm_m2": 19.2, "lowest_plasma_frequency_eV": 2.69, "highest_plasma_frequency_eV": 3.81, "resistivity_times_mean_free_path_along_best_axis_1e-16_ohm_m2": 12.1, "resistivity_times_mean_free_path_along_worst_axis_1e-16_ohm_m2": 27.3}, "ground_state": {"method": "r²SCAN", "program": "dft", "energy_above_hull_meV_per_atom": 63, "magnetic_order": "none"}, "notes_on_the_results": {"notes": ["The plasma frequency is 2.69 eV in the ab plane and 3.81 along c, with a root mean square of 3.11. On their own k-mesh, these sums have 0.43 states per eV and atom at the Fermi level.", "The resistivity times λ is 27.3 × 10⁻¹⁶ Ω m² in the ab plane and 12.1 along c, with a harmonic mean of 19.2."]}, "run_times": {"this_property": ["r²SCAN single point with band energies (11 atoms, 396 k-points, bands at 56 k-points): 38 s on 4 vCPUs (Intel Xeon).", "r²SCAN single point with band energies, 2 runs (11 atoms, 396 k-points): 14 s (bands at 120 k-points) and 24 s (bands at 320 k-points) on 16 vCPUs (AMD EPYC).", "BoltzTraP2, band interpolation and Boltzmann transport, 2 runs (11 atoms): 3 s (5 bands, 56 irreducible k-points) and 3 s (6 bands, 120 irreducible k-points) on 4 vCPUs (AMD EPYC).", "Together these used 13 vCPU-minutes."]}}